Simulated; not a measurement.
{"formula": "Zr2Mn3Fe", "space_group": "C2", "property": "plasma frequency and Fermi velocity", "method": {"name": "r²SCAN", "program": "The DFT code and BoltzTraP2 26.3.1", "known_error": "In our tests on 28 metals, its plasma frequencies missed the measured ones by 13% in the median and were mostly too high, most of all in the magnets Fe and FeSn, at 1.7 and 2.6 times the measured."}, "notes": ["BoltzTraP2 interpolated the bands from 803 irreducible k-points. The sums over the Fermi surface are at 300 K, without spin–orbit coupling. The plasma frequency is Drude's, unscreened. All electrons are taken to have one mean free path λ, which isn't calculated. Correlations that make electrons heavier are left out.", "These are the figures of the magnetic order that is given, and can change much with that order.", "The remaining notes are on the crystal's structure and ground state.", "r²SCAN puts the magnetic metals Cr, Fe and Co too low in energy beside many of their compounds, so one that has been made can seem unstable, most of all where that element is among its competing phases.", "r²SCAN can give a metal moments that are too large, or that the real one lacks, and can choose the wrong order.", "r²SCAN's large moments on Mn made several metals' volumes over 5% too large in our tests."], "caution": "The crystal's structure or ground state is in some doubt; see the notes after the results.", "values": {"plasma_frequency_eV": 1.97, "rms_fermi_velocity_1e5_m_per_s": 1.56, "resistivity_times_mean_free_path_1e-16_ohm_m2": 20.9, "lowest_plasma_frequency_eV": 1.88, "highest_plasma_frequency_eV": 2.07, "resistivity_times_mean_free_path_along_best_axis_1e-16_ohm_m2": 19.7, "resistivity_times_mean_free_path_along_worst_axis_1e-16_ohm_m2": 22.5}, "structure": {"cell": {"a": 8.918, "b": 5.068, "c": 5.146, "beta": 124.9}, "sites": [["Zr", "4c", 0.1272, 0, 0.8762], ["Mn", "2a", 0, 0.4843, 0], ["Mn", "4c", 0.2473, 0.7112, 0.496], ["Fe", "2b", 0, 0.4713, 0.5]], "relaxed_in": "r²SCAN", "starting_structure": "a calculated one from the Alexandria database"}, "ground_state": {"method": "r²SCAN", "program": "dft", "energy_above_hull_meV_per_atom": 74, "magnetic_order": "antiferromagnetic"}, "notes_on_the_results": {"notes": ["The plasma frequency is 2.07 eV along b, 1.97 at 16° from c and 1.88 at 16° from the normal to the bc plane, with a root mean square of 1.97. On their own k-mesh, these sums have 0.97 states per eV and atom at the Fermi level.", "The resistivity times λ is 19.7 × 10⁻¹⁶ Ω m² along b, 20.7 at 10° from c and 22.5 at 10° from the normal to the bc plane, with a harmonic mean of 20.9.", "The remaining notes are on the crystal's structure and ground state.", "The crystal's relaxation began in space group R-3m with 6 atoms in the primitive cell, and didn't keep that symmetry.", "Against the structure on which the magnetic orders were first compared, the lowest one's relaxation strains the crystal by up to 2.9% and shifts atoms by up to 0.11 Å."]}, "run_times": {"this_property": ["r²SCAN single point with band energies, 6 runs (12 atoms, 512 k-points, spin-polarised): from 46 s (bands at 116 k-points) to 1.7 min (bands at 402 k-points) on 16 vCPUs (AMD EPYC), summing to 7.9 min.", "BoltzTraP2, band interpolation and Boltzmann transport, 3 runs (12 atoms, 16 bands): from 6 s (116 irreducible k-points) to 12 s (803 irreducible k-points) on 4 vCPUs (AMD EPYC), summing to 25 s.", "Together these used 2.1 vCPU-hours."]}}